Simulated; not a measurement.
{"formula": "Zn2SnSiN4", "space_group": "I-4", "property": "large polarons", "method": {"name": "r²SCAN, by Fröhlich's model and Feynman's solution of it, from the band masses, the Born charges and the vibrations at Γ", "program": "dft", "known_error": "In our tests on six simple semiconductors and halides, the electrons' coupling lay within 20% of the value that follows from measurements in five (listed by Devreese, arXiv:cond-mat/0004497) and was half of it in CuCl (whose measured phonon we took from memory), and holes, edges of d or f bands and compounds of Pb, Bi or Po weren't tested."}, "notes": ["Spin–orbit coupling is left out. Where an edge is made of the levels of Sn, other than s levels, it can change that carrier's mass severalfold, and the other values change with the mass.", "Masses are in electron masses, at the polar phonons' energy from each band edge, and α is the Fröhlich coupling. The model leaves out short-range forces, which can trap a carrier whatever its α.", "Here k is in the reciprocal vectors of the cell that is given.", "The remaining notes are on the crystal's structure and ground state.", "The gap in r²SCAN is typically 20 to 30% too narrow, by our tests."], "structure": {"cell": {"a": 4.589, "c": 8.936}, "sites": [["Zn", "2a", 0, 0, 0], ["Zn", "2c", 0, 0.5, 0.25], ["Sn", "2b", 0, 0, 0.5], ["Si", "2d", 0, 0.5, 0.75], ["N", "8g", 0.2197, 0.2762, 0.8626]], "relaxed_in": "r²SCAN", "starting_structure": "a calculated one from the Open Quantum Materials Database"}, "values": {"electron_frohlich_coupling": 0.497, "electron_polaron_binding_meV": 40, "electron_polaron_mass_m_e": 0.25, "hole_frohlich_coupling": 1.24, "hole_polaron_binding_meV": 102, "hole_polaron_mass_m_e": 1.9, "mean_longitudinal_polar_phonon_meV": 81}, "ground_state": {"method": "r²SCAN", "program": "dft", "energy_above_hull_meV_per_atom": 26, "magnetic_order": "none"}, "notes_on_the_results": {"notes": ["ε∞ is 5.69 and ε₀ is 10.6, and 1/ε∞ − 1/ε₀, as a mean over directions, is 0.0810. The longitudinal polar modes that screen most lie between 45 and 109 meV.", "Electrons, at Γ: the conductivity mass is 0.23, and α uses ⟨√m⟩² = 0.22. Summed over the polar modes, α is 0.50, and with a mean phonon of 81 meV the length √(ħ/2mω) is 14.8 Å. The polaron is bound by 40.4 meV, and its mass is 0.25.", "Holes, at a point near k = (0.57, 0.01, 0): the conductivity mass is 1.5, and α uses ⟨√m⟩² = 1.4. Summed over the polar modes, α is 1.24, and with a mean phonon of 81 meV the length √(ħ/2mω) is 5.9 Å. That is only a few atomic spacings, so the model's values are rough. The polaron is bound by 102 meV, and its mass is 1.9. Another valley at Γ, 0.12 eV further from the gap, is left out.", "Each band within 0.12 eV of an edge is calculated out to 0.4 Å⁻¹ from it, and interpolated smoothly between the calculated directions. The conductivity mass is from the carriers' mean squared speed in those bands, by Boltzmann's weights. Their kT is set to two fifths of the phonons' energy, so that a parabolic band's current would be carried at that energy.", "For the coupling and the range of masses, a band is taken as a parabola in each direction, which understates α and the polaron's mass where it flattens further out. Where it doesn't reach the phonons' energy, the parabola is fitted where it comes nearest to that, and is rough. In the coupling, a split-off band counts by its Boltzmann factor at 300 K, or is left out if it's over 0.04 eV away and flat in some direction. A polaron's mass is the conductivity mass times the factor that Feynman's whole solution gives for the ellipsoid that best fits its band."]}, "run_times": {"this_property": ["r²SCAN DFPT Γ-point phonons, permittivity and Born charges with their ground state (8 atoms, 144 k-points, further k-points of its own for the field's response): 20 s on 16 vCPUs (AMD EPYC).", "r²SCAN single point with band energies, 6 runs (8 atoms, 5×5×5 k-mesh): from 5 s (bands at 3 k-points) to 22 s (bands at 197 k-points) on 4 vCPUs (AMD EPYC), summing to 55 s.", "Together these used 9.0 vCPU-minutes."]}}